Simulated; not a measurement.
{"formula": "KLuMnS3", "space_group": "Cmcm", "property": "effective masses", "method": {"name": "r²SCAN without spin–orbit coupling or phonons, as the bare bands' conductivity masses, averaged over each edge's carriers at 300 K", "program": "The DFT code and BoltzTraP2 26.3.1"}, "notes": ["A carrier's mass is the harmonic mean over directions.", "The distance to the next band is the least at one k-point, among the states within 0.1 eV of the edge.", "The masses are averaged over magnetic domains.", "The moments are held in their order, which a real crystal may have lost at 300 K. Another order, even of nearly the same energy, can halve or double a heavy mass.", "The remaining notes are on the crystal's structure and ground state.", "r²SCAN can choose the wrong magnetic order, or give one to a crystal that really has none."], "caution": "Some of these results are doubtful; see the notes after them.", "structure": {"cell": {"a": 3.945, "b": 14.168, "c": 10.439}, "sites": [["K", "4c", 0, 0.2586, 0.25], ["Lu", "4a", 0, 0, 0], ["Mn", "4c", 0, 0.5375, 0.25], ["S", "4c", 0, 0.9405, 0.25], ["S", "8f", 0, 0.3775, 0.5581]], "relaxed_in": "r²SCAN", "starting_structure": "a calculated one from the Open Quantum Materials Database"}, "values": {"electron_mass_mₑ": 3.3, "electron_masses_by_direction_mₑ": {"along c": 2.1, "along a": 2.5, "along b": 20}, "electron_density_of_states_mass_mₑ": 5.1, "effective_density_of_conduction_states_at_300_K_per_cm3": 2.9e+20, "distance_to_the_next_conduction_band_of_its_spin_eV": 0.04, "hole_mass_mₑ": 3.3, "hole_masses_by_direction_mₑ": {"along b": 1.9, "along c": 4.2, "along a": 7.4}, "hole_density_of_states_mass_mₑ": 6.0, "effective_density_of_valence_states_at_300_K_per_cm3": 3.7e+20, "distance_to_the_next_valence_band_of_its_spin_eV": 0.0}, "ground_state": {"method": "r²SCAN", "program": "dft", "energy_above_hull_meV_per_atom": 32, "magnetic_order": "antiferromagnetic"}, "notes_on_the_results": {"notes": ["The magnetic cell is twice as large as the crystal's primitive cell. That folds the bands, so the next band can be the same one, brought from another wavevector.", "The remaining notes are on the crystal's structure and ground state.", "Without a U, the gap in r²SCAN of a compound with moments on an open d shell can be several times too narrow."], "on_the_method": {"known_error": "We have no test on magnets or on bands as narrow as its electrons' and holes', whose masses depend strongly on the functional, and whose real carriers often hop as small polarons."}}, "run_times": {"this_property": ["r²SCAN single point with band energies, 9 runs (24 atoms, 72 k-points, spin-polarised): from 36 s (bands at 2 k-points) to 4.1 min (bands at 160 k-points) on 16 vCPUs, summing to 18 min.", "BoltzTraP2, band interpolation and Boltzmann transport (24 atoms, 20 bands, 770 irreducible k-points): 38 s on 4 vCPUs (AMD EPYC).", "Together these used 5.0 vCPU-hours."]}}